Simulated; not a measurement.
{"formula": "SrIn2S4", "space_group": "Fddd", "property": "point defect", "of": {"defect": "interstitial S"}, "method": {"name": "r²SCAN+rVV10 supercell at one k-point, searched from several starting structures in PBEsol, corrected for its size, and set against HSE06's band edges", "program": "VASP 6.6.1, with our DFT code for the band edges and the permittivity, and pydefect 0.10.1 for the correction"}, "notes": ["Charges from +4 to −2 were calculated, in a supercell of 56 atoms whose images lie 12.3 Å apart. There, at one mean-value k-point, away from Γ, VASP relaxed 23 defect structures with PBEsol, and then, with r²SCAN+rVV10, the best at each charge that the defect held. A relaxation stops, often at its first step in the second functional, once it is predicted to gain under 4 meV more in the first or 8 meV in the second, and that gain is counted. One that runs out of steps may have up to 50 meV left. The size correction (after Kumagai and Oba) uses a static permittivity of 8.1 to 10.9 by axis.", "The remaining notes are on the crystal's structure and ground state.", "The gap in r²SCAN+rVV10 is typically 20 to 30% too narrow, by our tests."], "caution": "Some of these results are doubtful; see the notes after them.", "values": {"host_band_gap_eV": 3.22, "stable_charges": [2, 1, 0, -2], "transition_levels": [{"charges": "+2/+1", "above_valence_band_eV": 0.76, "below_conduction_band_eV": 2.45}, {"charges": "+1/0", "above_valence_band_eV": 0.84, "below_conduction_band_eV": 2.38}, {"charges": "0/-2", "above_valence_band_eV": 2.1, "below_conduction_band_eV": 1.12}], "formation_energy_with_fermi_level_at_valence_band_top_eV": {"+4": -0.27, "+3": -0.68, "+2": -0.8, "+1": -0.03, "0": 0.81, "-1": 3.26, "-2": 5.01}, "formation_energy_with_fermi_level_in_mid_gap_eV": 0.81, "growth_for_these_energies": {"favours_the_defect": "most", "chemical_potentials_from_elements_at_0_K_eV": {"S": 0.0}, "in_equilibrium_with": ["elemental S"]}, "opposite_growth": {"chemical_potentials_from_elements_at_0_K_eV": {"S": -1.27}, "in_equilibrium_with": ["solid SrS from the Materials Project", "solid InS from the Materials Project"], "adds_to_formation_energy_eV": 1.27}, "unpaired_electrons": {"+2": 0, "+1": 1, "0": 0, "-2": 0}, "capture_of_a_carrier": {"charge_before": -2, "captures": "hole", "zero_phonon_line_eV": 1.75, "relaxation_energy_eV": 0.74, "mean_phonon_energy_meV": 15, "huang_rhys_factor": 50.9, "classical_barrier_to_nonradiative_capture_eV": 0.34, "emission_peak_if_radiative_eV": 1.01, "emission_width_at_300_K_eV": 0.47}}, "structure": {"origin_choice": 2, "cell": {"a": 13.066, "b": 20.901, "c": 21.098}, "sites": [["Sr", "8a", 0.125, 0.125, 0.125], ["Sr", "8b", 0.125, 0.125, 0.625], ["Sr", "16f", 0.125, 0.3717, 0.125], ["In", "32h", 0.0911, 0, 0.9464], ["In", "32h", 0.1242, 0.2507, 0.488], ["S", "32h", -0.0011, 0.0895, 0.9997], ["S", "32h", 0.006, 0.0016, 0.1565], ["S", "32h", 0.0014, 0.0888, 0.5], ["S", "32h", 0.0182, -0.0014, 0.6628]], "relaxed_in": "r²SCAN+rVV10", "starting_structure": "a measured one from the Crystallography Open Database"}, "ground_state": {"method": "r²SCAN+rVV10", "program": "our DFT code", "energy_above_hull_meV_per_atom": 0, "magnetic_order": "none"}, "notes_on_the_results": {"notes": ["Aligned by the mean electrostatic potential, HSE06's valence-band top lies 0.39 eV below r²SCAN+rVV10's, and its conduction-band bottom 0.17 eV above r²SCAN+rVV10's, whose gap is 2.66 eV with the supercell's settings. Unless it is said below, a deep level stays put while those edges move, so its depth changes by that edge's shift.", "The level (0/−2) takes more than one electron at once (negative U), and there the charge −1 lies 0.35 eV higher.", "At a charge of −2, it has 3 In at 2.62 to 2.83 Å and 2 Sr at 2.99 to 3.11 Å. At a charge of 0, it has 1 S at 2.07 Å and 1 In at 2.51 Å, and one S atom has moved 0.8 Å away from it. At a charge of +1, with one unpaired electron and 48% of the atoms' spin on one S, it has 1 S at 2.02 Å. At a charge of +2, it has 2 S at 2.09 Å, and one In atom has moved 0.9 Å away from it.", "At a charge of +4 it or the atoms near it can rearrange, but the best such structure that was found misses being stable by 0.52 eV where it comes nearest: it has 3 S at 2.03 to 2.10 Å, and 3 In atoms have moved 0.8 to 0.9 Å away from it.", "At a charge of −2 the defect can capture a hole from the valence-band top, which frees 1.75 eV. The atoms then move, by 9.1 amu^½ Å in mass-weighted distance, and give 0.74 eV to phonons, so the emission peaks at 1.01 eV. Of that relaxation, 0.13 eV is the correction for the cell's size, mostly for the ions' polarisation beyond it. The motion and its forces are only those within the cell. By the forces that set off that motion, the phonons' mean energy is 15 meV, and so the Huang–Rhys factor is 51. That makes the band 0.25 eV wide at half its height in the cold, and 0.47 eV at 300 K. The two states' parabolas cross 0.34 eV up, which is the classical barrier to capture without light. Any error in HSE06's gap passes into these energies. This capture is at the level (−1/−2), 1.75 eV above the valence-band top and 1.47 eV below the conduction-band bottom. That isn't among the levels above, since the state at a charge of −1 misses being stable by 0.35 eV where it comes nearest. In that state, with one unpaired electron and 70% of the atoms' spin on one S, it has 2 In at 2.77 to 2.82 Å, 2 Sr at 2.99 to 3.15 Å and 6 S at 3.19 to 3.37 Å. Stiff modes rule the phonons' mean energy, so the Huang–Rhys factor is a lower bound. In our tests in GaN, this method's emission peaks were 0.15 to 0.9 eV too low.", "With the Fermi level less than 0.40 eV above the valence-band top, or less than 0.71 eV below the conduction-band bottom, its energy is below zero, so it would form until it had pushed the Fermi level back.", "The size correction reaches 3.1 eV, so the energy at a charge of +4 and +3 is less sure. The charge +1 is stable by only 0.04 eV, which is within this method's error, so it may not be stable at all. Each charge's spin was chosen at a k-point that splits degenerate levels, and in PBEsol unless another came close there, so a higher one may be the true one. Only its likeliest places were calculated, so a lower one may have been missed. Only the nearest neighbours are listed, so longer bonds may be left out. HSE06 often makes so wide a gap too narrow, by a few tenths of an eV or, in the widest, by over 2 eV, so levels may lie further from one edge or both than is given, and one just inside the true gap may be missed. The edges' error also passes into the formation energies of charged states, and of those with a shallow or localised carrier."], "on_the_method": {"known_error": "This sort of defect wasn't checked systematically, but donors' levels deeper than 0.1 eV were 0.4 eV from measured ones on average, and anion vacancies' 0.6 eV; formation energies were 0.5 eV off for Schottky and Frenkel pairs, nearly all in halides, and a like calculation of neutral oxygen vacancies was 0.8 eV off."}}, "run_times": {"this_property": ["Our DFT code, r²SCAN single point, 2 runs (56 atoms): 15 s (2×2×2 k-mesh) and 24 s (3×3×3 k-mesh) on 16 vCPUs (AMD EPYC).", "Our DFT code, r²SCAN single point with band energies, 2 runs (56 atoms, 2×2×2 k-mesh): 33 s (bands at 11 k-points) and 68 s (bands at 36 k-points) on 16 vCPUs (AMD EPYC).", "Our DFT code, HSE06 single point with band energies (56 atoms, 4 k-points, bands at 2 k-points): 4.2 min on 32 vCPUs (AMD EPYC).", "Our DFT code, r²SCAN single point with band energies (56 atoms, 3×3×3 k-mesh, bands at 4 k-points): 26 s on 16 vCPUs (AMD EPYC).", "Our DFT code, r²SCAN DFPT Γ-point phonons, permittivity and Born charges with their ground state (56 atoms, 16 k-points, further k-points of its own for the field's response): 10 min on 16 vCPUs (AMD EPYC).", "pydefect, finite-size charge corrections, 26 runs: 2 to 4 s each on 4 vCPUs, summing to 62 s.", "Its runs, timed or not, include those on the perfect crystal, and any on an element, but not those behind its hull of competing phases."]}}